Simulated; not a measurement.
{"material": "GeH on PtTeSe", "family": "stacked monolayers of unlike semiconductors", "design": {"first": "PtTeSe", "second": "GeH"}, "what": "The band offsets of one monolayer on another. The barrier for an electron is the second sheet's conduction edge less the first's, and for a hole the first's valence edge less the second's. Where a sheet's two faces are of different elements, the one named last faces the other sheet. A polar sheet's free structure may be given either way up. No sheet's stability was tested. Structures are Cartesian, in Å.", "method": "The programs are VASP 6.6.1 (our patched build r9) and our DFT code, both without spin polarisation. Each free sheet is relaxed in r²SCAN+rVV10 in VASP, within its structure type, after a rough relaxation in PBEsol. Its band edges against the vacuum are from HSE06 in VASP, plus a shift by spin–orbit coupling. Its r²SCAN edges, which are given for comparison, are also VASP's, without the coupling. For PtTeSe, the spin–orbit shift is from r²SCAN in VASP. The rise in the vacuum level across PtTeSe is from HSE06 in VASP, without the coupling. For GeH, the spin–orbit shift is from r²SCAN in VASP. A slightly strained common cell gives the spacing, the binding and the dipole that joining makes, which is added to the offsets. The stack is relaxed in r²SCAN+rVV10 in VASP, with no dipole correction, and then in our DFT code, with a dipole correction, to forces of 0.03 eV/Å. Its binding and dipole are from single points in r²SCAN+rVV10 in our DFT code, with a dipole correction and without spin–orbit coupling. The common cell stands for a twisted or incommensurate stack, on which the spacing and binding depend. The sheets' mixing of states and screening of each other are left out, as are excitons, and an alloy is one ordered cell. The check against measurements used only VASP, with spin–orbit shifts from r²SCAN, so the steps in our DFT code are untested against measurement.", "check_against_measurements": {"summary": "No barrier for electrons was scored against a measurement in this family. Five between dichalcogenides of Mo, W or Pt were missed by 0.07 eV on average (Baranowski 2017, Li 2021, Catanzaro 2023, Zhao 2024, Zhang 2025). The one that was found for another sheet, from MoS₂ into BN, is converted from two measurements for holes that disagree (Xing 2020, Huberich 2026), and the calculation is 1.3 eV under their mean. The barrier for holes failed its check, mostly through doubtful measurements that it missed by up to 2.8 eV, as from WSe₂ into SnS₂ (Zribi 2019). It was 0.4 to 0.5 eV too small into BN from three dichalcogenides (Ulstrup 2019, Sushko 2020, Magorrian 2022), and 0.4 too large from MoSe₂ into PbI₂ (Xiao 2020). From WS₂ into GaS it is 0.97 eV, against 0.58 for stoichiometric GaS and 0.92 for a sulphur-poor film (Lu 2021). The least change below is a guess from those misses. No binding energy was checked.", "properties": {"barrier for electrons": {"bar": "unchecked", "least_change_taken_as_resolved": "0.6 eV"}}, "failed": {"barrier for holes": "an error in a change of 1.12 eV, against a bar of 0.35 and 1.07 for predicting no change, mostly through three doubtful measurements among nine"}}, "caution": "Some of these results are doubtful; see the notes after them.", "first": {"name": "PtTeSe", "formula": "PtTeSe", "structure_type": "octahedra, like CdI₂", "edges_against_the_facing_vacuum_eV": {"r2SCAN": {"valence": -5.848, "conduction": -4.722}, "HSE06": {"valence": -5.997, "conduction": -4.565}, "HSE06_with_spin_orbit_shift": {"valence": -5.727, "conduction": -4.596}}, "edges_in_this_cell's_zone": ["Γ", "0.82 Å⁻¹ from Γ"], "gap_eV": 1.131, "least_direct_gap_eV": 1.656, "vacuum_rise_from_far_to_facing_side_eV": 0.883, "before_relaxing": {"symbols": ["Se", "Pt", "Te"], "cell": [[3.6608, 0.0, 0.0], [-1.8304, 3.170346, 0.0], [0.0, 0.0, 17.188142]], "positions": [[-0.0, 2.113564, 7.0], [0.0, 0.0, 8.444454], [1.8304, 1.056782, 10.188142]]}, "relaxed": {"symbols": ["Se", "Pt", "Te"], "cell": [[3.832608, 0.0, 0.0], [-1.916304, 3.319136, 0.0], [0.0, 0.0, 16.727501]], "positions": [[-0.0, 2.212757, 7.0], [-0.0, 0.0, 8.309944], [1.916304, 1.106379, 9.727501]]}}, "second": {"name": "GeH", "formula": "GeH", "structure_type": "a honeycomb capped on both sides", "edges_against_the_facing_vacuum_eV": {"r2SCAN": {"valence": -5.007, "conduction": -3.434}, "HSE06": {"valence": -5.224, "conduction": -3.176}, "HSE06_with_spin_orbit_shift": {"valence": -5.13, "conduction": -3.178}}, "edges_in_this_cell's_zone": ["Γ", "Γ"], "gap_eV": 1.952, "least_direct_gap_eV": 1.952, "vacuum_rise_from_far_to_facing_side_eV": -0.0, "before_relaxing": {"symbols": ["H", "Ge", "Ge", "H"], "cell": [[4.008, 0.0, 0.0], [-2.004, 3.47103, 0.0], [0.0, 0.0, 17.656641]], "positions": [[0.0, 0.0, 7.0], [0.0, 0.0, 8.51], [-0.0, 2.31402, 9.146641], [-0.0, 2.31402, 10.656641]]}, "relaxed": {"symbols": ["H", "Ge", "Ge", "H"], "cell": [[3.999243, 0.0, 0.0], [-1.999622, 3.463446, 0.0], [0.0, 0.0, 17.814581]], "positions": [[0.0, 0.0, 7.0], [0.0, 0.0, 8.537005], [0.0, 2.308964, 9.277576], [0.0, 2.308964, 10.814581]]}}, "alignment": "type II, with electrons in PtTeSe and holes in GeH, 0.64 eV apart", "barriers_from_first_into_second_eV": {"electron": 1.313, "hole": -0.493}, "stack": {"principal_strains": [[0.0013, 0.0013], [-0.0013, -0.0013]], "spacing_A": 2.535, "rigid_binding_meV_per_A2": 9.42, "rise_of_second_sheet_by_the_dipole_eV": -0.105, "before_relaxing": {"symbols": ["Se", "Pt", "Te", "Se", "Pt", "Te", "Se", "Pt", "Te", "Se", "Pt", "Te", "Se", "Pt", "Te", "Se", "Pt", "Te", "Se", "Pt", "Te", "Se", "Pt", "Te", "Se", "Pt", "Te", "Se", "Pt", "Te", "Se", "Pt", "Te", "Se", "Pt", "Te", "Se", "Pt", "Te", "H", "Ge", "Ge", "H", "H", "Ge", "Ge", "H", "H", "Ge", "Ge", "H", "H", "Ge", "Ge", "H", "H", "Ge", "Ge", "H", "H", "Ge", "Ge", "H", "H", "Ge", "Ge", "H", "H", "Ge", "Ge", "H", "H", "Ge", "Ge", "H", "H", "Ge", "Ge", "H", "H", "Ge", "Ge", "H", "H", "Ge", "Ge", "H"], "cell": [[13.836235, 0.0, 0.0], [6.918117, 11.982532, 0.0], [0.0, 0.0, 23.260082]], "positions": [[12.239746, 9.524577, 9.727501], [10.643257, 11.060799, 8.417557], [10.111095, 8.910088, 7.0], [15.964886, 8.602844, 9.727501], [14.368398, 10.139065, 8.417557], [13.836235, 7.988354, 7.0], [5.853791, 7.68111, 9.727501], [18.093538, 9.217332, 8.417557], [17.561375, 7.066621, 7.0], [9.578931, 6.759377, 9.727501], [7.982443, 8.295599, 8.417557], [7.45028, 6.144888, 7.0], [13.304072, 5.837644, 9.727501], [11.707583, 7.373866, 8.417557], [11.175421, 5.223155, 7.0], [3.192977, 4.915911, 9.727501], [15.432724, 6.452133, 8.417557], [14.900561, 4.301421, 7.0], [6.918117, 3.994178, 9.727501], [5.321629, 5.530399, 8.417557], [4.789466, 3.379688, 7.0], [10.643257, 3.072444, 9.727501], [9.046769, 4.608666, 8.417557], [8.514606, 2.457955, 7.0], [14.368398, 2.150711, 9.727501], [12.771909, 3.686933, 8.417557], [12.239747, 1.536222, 7.0], [4.257303, 1.228978, 9.727501], [2.660814, 2.7652, 8.417557], [2.128652, 0.614489, 7.0], [7.982443, 0.307245, 9.727501], [6.385955, 1.843466, 8.417557], [12.771909, 11.675287, 7.0], [18.6257, 11.368043, 9.727501], [10.111095, 0.921733, 8.417557], [16.497049, 10.753554, 7.0], [8.514605, 10.44631, 9.727501], [0.0, 0.0, 8.417557], [6.385954, 9.831821, 7.0], [17.605293, 10.155443, 16.260082], [17.605293, 10.155443, 14.723077], [16.452274, 8.158355, 13.982506], [16.452274, 8.158355, 12.445501], [14.146235, 8.158355, 16.260082], [14.146235, 8.158355, 14.723077], [12.993215, 6.161266, 13.982506], [12.993215, 6.161266, 12.445501], [14.146235, 4.164177, 16.260082], [14.146235, 4.164177, 14.723077], [12.993215, 2.167089, 13.982506], [12.993215, 2.167089, 12.445501], [10.687176, 10.155443, 16.260082], [10.687176, 10.155443, 14.723077], [9.534156, 8.158355, 13.982506], [9.534156, 8.158355, 12.445501], [10.687176, 6.161266, 16.260082], [10.687176, 6.161266, 14.723077], [9.534156, 4.164177, 13.982506], [9.534156, 4.164177, 12.445501], [10.687176, 2.167089, 16.260082], [10.687176, 2.167089, 14.723077], [9.534157, 0.17, 13.982506], [9.534157, 0.17, 12.445501], [7.228117, 8.158355, 16.260082], [7.228117, 8.158355, 14.723077], [6.075097, 6.161266, 13.982506], [6.075097, 6.161266, 12.445501], [7.228117, 4.164177, 16.260082], [7.228117, 4.164177, 14.723077], [6.075098, 2.167089, 13.982506], [6.075098, 2.167089, 12.445501], [7.228118, 0.17, 16.260082], [7.228118, 0.17, 14.723077], [12.993215, 10.155443, 13.982506], [12.993215, 10.155443, 12.445501], [3.769058, 6.161266, 16.260082], [3.769058, 6.161266, 14.723077], [2.616039, 4.164177, 13.982506], [2.616039, 4.164177, 12.445501], [3.769059, 2.167089, 16.260082], [3.769059, 2.167089, 14.723077], [2.616039, 0.17, 13.982506], [2.616039, 0.17, 12.445501], [0.31, 0.17, 16.260082], [0.31, 0.17, 14.723077], [6.075097, 10.155443, 13.982506], [6.075097, 10.155443, 12.445501]]}, "relaxed": {"symbols": ["Se", "Pt", "Te", "Se", "Pt", "Te", "Se", "Pt", "Te", "Se", "Pt", "Te", "Se", "Pt", "Te", "Se", "Pt", "Te", "Se", "Pt", "Te", "Se", "Pt", "Te", "Se", "Pt", "Te", "Se", "Pt", "Te", "Se", "Pt", "Te", "Se", "Pt", "Te", "Se", "Pt", "Te", "H", "Ge", "Ge", "H", "H", "Ge", "Ge", "H", "H", "Ge", "Ge", "H", "H", "Ge", "Ge", "H", "H", "Ge", "Ge", "H", "H", "Ge", "Ge", "H", "H", "Ge", "Ge", "H", "H", "Ge", "Ge", "H", "H", "Ge", "Ge", "H", "H", "Ge", "Ge", "H", "H", "Ge", "Ge", "H", "H", "Ge", "Ge", "H"], "cell": [[13.836235, 0.0, 0.0], [6.918117, 11.982532, 0.0], [0.0, 0.0, 23.223565]], "positions": [[12.16143, 9.80576, 9.7933], [10.571199, 11.348299, 8.506098], [10.035572, 9.199313, 7.08674], [15.886338, 8.899592, 9.805891], [14.296308, 10.427723, 8.49722], [13.772699, 8.279203, 7.074306], [5.792124, 7.954718, 9.823215], [18.031736, 9.506644, 8.527713], [17.51267, 7.363664, 7.09565], [9.521168, 7.023748, 9.793004], [7.918118, 8.575796, 8.514375], [7.393263, 6.427628, 7.085746], [13.244537, 6.128798, 9.785064], [11.641537, 7.656554, 8.484471], [11.115052, 5.498105, 7.073794], [3.138238, 5.21622, 9.802016], [15.373833, 6.74674, 8.493608], [14.847068, 4.5934, 7.078779], [6.864548, 4.268852, 9.806148], [5.266684, 5.816703, 8.504499], [4.733341, 3.670612, 7.078016], [10.591983, 3.353158, 9.800902], [8.988321, 4.882459, 8.49227], [8.452443, 2.727402, 7.081353], [14.324382, 2.452068, 9.809852], [12.71721, 3.971705, 8.495068], [12.17903, 1.81066, 7.101214], [4.191937, 1.52186, 9.810336], [2.604154, 3.059504, 8.499941], [2.056991, 0.905705, 7.097301], [7.903587, 0.592876, 9.808963], [6.320362, 2.127718, 8.49915], [12.695628, 11.964295, 7.082129], [18.561002, 11.660825, 9.835471], [10.048112, 1.201915, 8.514522], [16.436679, 11.035519, 7.099799], [8.452608, 10.722637, 9.824494], [-0.061576, 0.287139, 8.528733], [6.322117, 10.121445, 7.114585], [17.764172, 9.984613, 16.005129], [17.676285, 9.929451, 14.470895], [16.470957, 7.897196, 13.918827], [16.337866, 7.809041, 12.390639], [14.301303, 7.979976, 16.355268], [14.2222, 7.9333, 14.823664], [13.036404, 5.93562, 14.129264], [13.014268, 5.977909, 12.59197], [14.238504, 3.7603, 16.248658], [14.199732, 3.892918, 14.719572], [13.028525, 1.964994, 13.832403], [13.003776, 2.083094, 12.301449], [10.684168, 10.044356, 16.223533], [10.734801, 9.953224, 14.691653], [9.617643, 7.928257, 13.976534], [9.74791, 7.898928, 12.445823], [10.615496, 5.911715, 16.340663], [10.710311, 5.930333, 14.809082], [9.587818, 3.97009, 13.928793], [9.62964, 4.085284, 12.397208], [10.714237, 1.858824, 16.104729], [10.72427, 1.924389, 14.569731], [9.580227, -0.055296, 13.767431], [9.556166, -0.021835, 12.232649], [7.133005, 7.995162, 16.042523], [7.253038, 7.942178, 14.510676], [6.111053, 5.926439, 13.793334], [6.069458, 5.905192, 12.258301], [7.179002, 3.934868, 16.101164], [7.254942, 3.937252, 14.566719], [6.13385, 1.93576, 13.788331], [6.149489, 1.935143, 12.252502], [7.364315, 0.061524, 16.110784], [7.29923, -0.037863, 14.578933], [13.060558, 9.896601, 14.006445], [13.085274, 9.788055, 12.473325], [3.891988, 5.885277, 16.146583], [3.831014, 5.912875, 14.612075], [2.642555, 3.925345, 13.894561], [2.565532, 3.93274, 12.360038], [3.871571, 1.884064, 16.08774], [3.83439, 1.924582, 14.552152], [2.699345, -0.073404, 13.796207], [2.805956, -0.123086, 12.265054], [0.341302, -0.136716, 15.975668], [0.359109, -0.072651, 14.438948], [6.129375, 9.918768, 13.671134], [6.135266, 9.896995, 12.136408]]}}, "notes_on_the_results": {"warnings": ["One barrier is too near zero for this method to settle the type of alignment.", "In this cell GeH ripples by 0.5 Å from crest to trough, in r²SCAN+rVV10. The spacing is between the faces' mean heights, and the binding is against the sheets held in that shape."]}, "run_times": ["relaxation in r²SCAN+rVV10, in our DFT code (87 atoms): 235 s on 16 vCPUs (Intel Xeon).", "single point in r²SCAN+rVV10, in our DFT code, 3 runs (39 to 87 atoms): 20 to 57 s each on 16 vCPUs (AMD EPYC)."]}